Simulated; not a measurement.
{"formula": "Ba2Ca2P2S", "space_group": "I4/mmm", "property": "electric field gradients and quadrupole couplings", "method": {"name": "r²SCAN+rVV10", "program": "dft", "known_error": "In our tests on 74 crystals, 83 quadrupole couplings of various elements lay typically 10% from the measured ones, and within 25% four times in five, though small ones can be far off."}, "notes": ["The gradients are for atoms at rest. Vzz is the tensor's principal value of largest size. A coupling is the size of eQVzz/h, for the isotope's tabulated quadrupole moment Q (Stone, IAEA, INDC(NDS)-0833, 2021)."], "caution": "The crystal's structure or ground state is in some doubt; see the notes after the results.", "values": {"sites": {"Ba": {"Vzz_1e21_V_per_m2": -14.2, "asymmetry": 0.0, "isotope": "137Ba", "quadrupole_coupling_size_MHz": 81.2, "highest_NQR_line_MHz": 40.6}, "Ca": {"Vzz_1e21_V_per_m2": -6.25, "asymmetry": 0.23, "isotope": "43Ca", "quadrupole_coupling_size_MHz": 6.16, "highest_NQR_line_MHz": 1.31}, "P": {"Vzz_1e21_V_per_m2": -3.12, "asymmetry": 0.0}, "S": {"Vzz_1e21_V_per_m2": 2.2, "asymmetry": 0.0, "Vzz_axis": "along c", "isotope": "33S", "quadrupole_coupling_size_MHz": 3.69, "highest_NQR_line_MHz": 1.84}}}, "structure": {"cell": {"a": 5.068, "c": 16.823}, "sites": [["Ba", "4e", 0, 0, 0.1817], ["Ca", "4c", 0, 0.5, 0], ["P", "4e", 0, 0, 0.3751], ["S", "2a", 0, 0, 0]], "relaxed_in": "r²SCAN+rVV10", "starting_structure": "a guess, made by putting other elements into a structure that a learned potential had relaxed, and scaling its cell"}, "ground_state": {"method": "r²SCAN+rVV10", "program": "dft", "energy_above_hull_meV_per_atom": 208, "magnetic_order": "none"}, "notes_on_the_results": {"notes": ["By Löwdin's projections, S's p orbital along the axis of Vzz holds 1.59 electrons, and the two across it 1.62 each on average. These counts move charge from anions to cations, so they compare only between sites with like neighbours, and to about 0.03 electron. In our tests an imbalance of under 0.2 electron followed the gradient poorly.", "The remaining notes are on the crystal's structure and ground state.", "At its size, the gap in r²SCAN+rVV10 is typically 20 to 40% too narrow, by our tests, and can be under half the real one."]}, "run_times": {"this_property": ["r²SCAN+rVV10 single point with electric field gradients (7 atoms, 243 k-points): 11 s on 4 vCPUs (AMD EPYC).", "r²SCAN+rVV10 single point (7 atoms, 243 k-points): 13 s on 4 vCPUs (AMD EPYC).", "Together these used 96 vCPU-seconds."]}}